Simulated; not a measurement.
{"formula": "CoSi3P3", "space_group": "P2_1", "property": "spin–orbit splittings at the band edges", "method": {"name": "r²SCAN with spin–orbit coupling", "program": "dft", "known_error": "In our tests on 11 semiconductors with no atom heavier than tellurium, r²SCAN's split-off energies were typically 5% under the measured ones (in Carrier and Wei, arXiv:cond-mat/0403409), while its gaps are usually too narrow, and its spin splittings have had only one test against measurement (Sakano et al., arXiv:1205.3005)."}, "notes": ["The bands, and so the gap, were made self-consistent with spin–orbit coupling, with no atom moved.", "Coordinates of k are in the reciprocal axes of the conventional cell.", "The remaining notes are on the crystal's structure and ground state.", "The gap in r²SCAN is typically 20 to 30% too narrow, by our tests."], "structure": {"cell": {"a": 5.903, "b": 5.712, "c": 12.747, "beta": 90.09}, "sites": [["Co", "2a", 0.0077, 0, 0.3784], ["Co", "2a", 0.4811, 0.0687, 0.8852], ["Si", "2a", 0.0633, 0.5362, 0.9276], ["Si", "2a", 0.0792, 0.3691, 0.4542], ["Si", "2a", 0.1734, 0.505, 0.1805], ["Si", "2a", 0.3613, 0.9502, 0.4272], ["Si", "2a", 0.3723, 0.9707, 0.7227], ["Si", "2a", 0.473, 0.9374, 0.1717], ["P", "2a", 0.0253, 0.1264, 0.6738], ["P", "2a", 0.124, 0.1422, 0.9264], ["P", "2a", 0.1315, 0.1106, 0.2196], ["P", "2a", 0.3463, 0.5777, 0.6797], ["P", "2a", 0.4134, 0.6971, 0.9507], ["P", "2a", 0.4391, 0.5527, 0.4277]], "relaxed_in": "r²SCAN", "starting_structure": "a calculated one from the Materials Project"}, "values": {"r²SCAN_gap_without_the_coupling_eV": 1.48, "r²SCAN_gap_with_the_coupling_eV": 1.47, "valence_top_at": "near k = (0.42, 0, −0.04)", "conduction_bottom_at": "near k = (0.4, 0.47, −0.03)", "valence_spin_splitting_meV": 16, "conduction_spin_splitting_meV": 9}, "measured": ["Measured: band gap 1.46 eV (powder, diffuse reflectance)."], "ground_state": {"method": "r²SCAN", "program": "dft", "energy_above_hull_meV_per_atom": 0, "magnetic_order": "none"}, "notes_on_the_results": {"notes": ["Without the coupling, neither edge is a threefold level that lies clear of the other bands, so no split-off energy is given.", "Spins at the valence edge: the band's two branches lie 16 meV apart. The edge lies 0.091 Å⁻¹ from the zone-boundary point k = (0.5, 0, 0), where time reversal makes them meet, and 54 meV higher than the band there. That is more than the splitting, so the edge has been moved by something else, and no Rashba coefficient describes it. Close to that point the band's branches part by 2αk, with α of 0.33 eV Å roughly along [1 0 0] and next to nothing across it, which doesn't count as the edge's.", "Spins at the conduction edge: the band's two branches lie 9.3 meV apart. The edge lies 0.117 Å⁻¹ from the zone-boundary point k = (0.5, 0.5, 0), where time reversal makes them meet, and 42 meV lower than the band there. That is more than the splitting, so the edge has been moved by something else, and no Rashba coefficient describes it."]}, "run_times": {"this_property": ["r²SCAN+SOC single point with band energies (28 atoms, 24 k-points, with a search for the band edges): 56 min on 16 vCPUs (AMD EPYC)."]}}